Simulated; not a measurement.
{"formula": "CeScS3", "space_group": "Pnma", "property": "refractive index and optical absorption", "method": {"name": "r²SCAN by independent particles, moved to HSE06's gap, without excitons, local fields, phonons or spin–orbit coupling", "program": "dft", "known_error": "We have no test on magnets, and in our tests on 54 other crystals with direct gaps over 1.2 eV, it missed the refractive index measured below the gap by 3% on average."}, "notes": ["Spin–orbit coupling, which is left out, splits a partly filled f shell, and may change the gap and this spectrum markedly.", "The onsets share the error of HSE06's gap. We have no test on such magnets, and in our tests on 44 magnetic insulators of 3d metals HSE06 missed the measured gap by 0.7 eV on average.", "The remaining notes are on the crystal's structure and ground state.", "r²SCAN leaves the 4f electron of trivalent Ce at the Fermi level, which can make an insulator a metal. A partly filled 4f shell has several states in r²SCAN, and a calculation can end in one that is up to 0.1 eV per atom above the lowest.", "r²SCAN can choose the wrong magnetic order, or give one to a crystal that really has none."], "caution": "Some of these results are doubtful; see the notes after them.", "values": {"refractive_index_at_long_wavelengths": 2.45, "electronic_permittivity": 5.99, "refractive_index_at_589_nm": 2.57, "refractive_index_at_589_nm_by_polarisation": {"along a": 2.59, "along b": 2.57, "along c": 2.55}, "birefringence_at_long_wavelengths": 0.043, "birefringence_at_589_nm": 0.048, "abbe_number": 14, "onset_of_direct_absorption_at_1_per_μm_eV": 2.82, "onset_above_band_gap_eV": 0.0, "onset_of_direct_absorption_at_10_per_μm_eV": 4.23, "direct_absorption_at_589_nm_per_μm": 0, "efficiency_of_an_ideal_solar_cell_0.5_μm_thick_by_direct_absorption_percent": 6.0}, "structure": {"cell": {"a": 7.184, "b": 9.58, "c": 6.533}, "sites": [["Ce", "4c", 0.0964, 0.25, 0.4659], ["Sc", "4a", 0, 0, 0], ["S", "4c", 0.4636, 0.25, 0.6245], ["S", "8d", 0.188, 0.5605, 0.6796]], "relaxed_in": "r²SCAN", "starting_structure": "a calculated one from the Materials Project"}, "ground_state": {"method": "r²SCAN", "program": "dft", "energy_above_hull_meV_per_atom": 0, "magnetic_order": "antiferromagnetic", "kind_of_order_is_decided_in_this_method": false}, "notes_on_the_results": {"notes": ["Every transition is moved up by 1.88 eV, which makes the least direct gap 2.82 eV, as in HSE06. That is also its band gap.", "The transition across r²SCAN's least direct gap, at Γ, is forbidden or nearly so: its Kane energy 2|p|²/m is under 0.01 eV. The first transition at that point whose mean Kane energy is 1 eV or more lies 2.08 eV higher.", "The polarisations' onsets lie close together: their spread, from where one reaches 1 per μm to where all do, is 0.01 eV.", "Up to 10 eV, the mean ε₂, smoothed, has peaks of 0.55 at 2.9 eV, 0.93 at 3.3 eV, 9.3 at 5.5 eV and 8.0 at 7.0 eV.", "Sunlight (AM1.5G) offers 3.0 mA/cm² above the band gap of 2.82 eV, of which a film 500 nm thick on a mirror, with no reflection at its front, absorbs 2.6. With only the radiative loss of a perfect absorber with that gap, a film's efficiency would be 6.0%. That is as uncertain as the absorption near the edge.", "The shift exceeds the gap that it corrects, so the strength of the absorption near the edge is uncertain. Where that absorption is strong, the index is uncertain too, even at long wavelengths. In a magnet one shift for all transitions is crude, and those within an ion's own shell, which colour many such crystals, are missing. r²SCAN misplaces the f levels of Ce, so the transitions from or to them are unreliable.", "The remaining notes are on the crystal's structure and ground state.", "The magnetic order is undecided, since the lowest states are too close to rank with confidence.", "The gap depends on the order: in r²SCAN and on the same k-points, another state, with a net moment of 0.5 μB per formula unit, has a gap that is 0.12 eV narrower.", "Beside the open 4f shell of trivalent Ce, the gap in r²SCAN usually opens at the 4f levels, and one of this size was typically a third of HSE06's in our tests."]}, "run_times": {"this_property": ["HSE06 single point with band energies (20 atoms, 24 k-points, bands at 6 k-points, spin-polarised): 19 min on 16 vCPUs (AMD EPYC).", "r²SCAN single point with independent-particle optics, 2 runs (20 atoms, 96 k-points, spin-polarised): 2.3 min (1 k-point for the optics, 97 empty bands) and 24 min (152 empty bands) on 16 vCPUs (AMD EPYC).", "Together these used 12 vCPU-hours."]}}